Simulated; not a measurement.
{"material": "amorphous HfZnO₃ on Si", "family": "amorphous insulators on silicon, germanium and other cubic channels", "design": {"channel": "Si", "host": "Hf", "guest": "Zn", "share": 0.5, "nitrogen": 0}, "what": "one cell of amorphous HfZnO₃", "formula": "Hf23Zn23O69", "method": "Quenched from the melt with the learned potential PET-MAD, which also gave the vibrations, and relaxed with its cell in r²SCAN (our DFT code). The gap with vibrations is from one snapshot, so its difference from the gap at rest is noisy. A gap is at Γ. It passes over one filled level for every 20 anions, and up to as many empty ones that are spread over fewer than ten atoms. The optical permittivity is from r²SCAN in VASP.", "check_against_measurements": {"summary": "This method failed its check, against internal photoemission from one group on 12 channels and photoemission from seven groups on silicon. Between channels, a change in the insulator's conduction edge over the channel's valence edge was 0.68 eV off (root mean square), where 0.5 was allowed and predicting no change gives 0.70. A change of insulator was 0.69 eV off for electrons, against 0.64, and 0.87 for holes, against 0.92. Without silica, both were about twice as far off as predicting no change. Against internal photoemission, the conduction edges of insulators other than silica lay 0.5 eV too low on silicon, on average, and 0.5 eV too high on germanium. Barriers for holes were 0.7 eV too high on average, and Al₂O₃'s and HfO₂'s on silicon 0.9 to 2.3 eV too high. Nine of the alloy channels weren't compared, SiGe among them. The channel's gap, which the barrier for electrons subtracts, is unchecked, as are the density, the permittivity and the bonds.", "properties": {}}, "caveats": ["By our own rule, a cell is partly crystallised if its cations' strongest Bragg peak is over half a perfect crystal's. Glassy ones have 0.15 to 0.4 of it, and some lie between.", "The hybrid's gaps of these glasses can miss those of real films by about 2 eV either way. Silica's is 9.9 eV against a measured 8.9 (Afanas'ev and Stesmans, 2000)."], "quench_ps": 14.4, "partly_crystallised": false, "density_g_cm3": 7.453, "optical_permittivity_zz": 3.947, "gap_ev": {"r2scan": 3.036, "hse06": 4.203, "dielectric_dependent_pbe0": 4.976, "dielectric_dependent_pbe0_with_vibrations": 4.727}, "cations": {"Hf": {"anions_around": 6.174, "median_bond_angstrom": 2.091}, "Zn": {"anions_around": 4.0, "median_bond_angstrom": 1.989}}, "largest_force_left_ev_angstrom": 0.034, "structure_from_learned_potential": {"lattice_angstrom": [[11.439, 0.0, 0.0], [0.0, 11.439, 0.0], [0.0, 0.0, 11.439]], "sites_fractional": [["Zn", 0.0711, 0.557, 0.4602], ["Hf", 0.3719, 0.1334, 0.6302], ["Hf", 0.7991, 0.087, 0.3326], ["Hf", 0.7978, 0.2857, 0.6072], ["Zn", 0.3598, 0.4011, 0.4426], ["O", 0.9741, 0.4644, 0.3487], ["O", 0.1276, 0.3861, 0.9251], ["O", 0.6998, 0.9276, 0.746], ["Zn", 0.5939, 0.0764, 0.7623], ["Zn", 0.1227, 0.0601, 0.7083], ["O", 0.9022, 0.8992, 0.9373], ["O", 0.0704, 0.2252, 0.4273], ["Hf", 0.1972, 0.0002, 0.0794], ["O", 0.9849, 0.9711, 0.7269], ["O", 0.524, 0.7584, 0.685], ["O", 0.2892, 0.0131, 0.2354], ["O", 0.2702, 0.9725, 0.669], ["O", 0.8085, 0.7823, 0.1852], ["O", 0.6639, 0.6346, 0.9174], ["Hf", 0.8429, 0.0179, 0.8165], ["O", 0.1309, 0.4611, 0.6968], ["Zn", 0.6009, 0.2371, 0.166], ["Hf", 0.8253, 0.676, 0.5673], ["Hf", 0.0516, 0.3293, 0.2814], ["O", 0.9698, 0.3484, 0.1105], ["O", 0.7627, 0.1558, 0.7206], ["Zn", 0.2546, 0.4232, 0.8077], ["O", 0.4475, 0.2008, 0.2032], ["O", 0.1878, 0.9696, 0.9029], ["Hf", 0.0276, 0.4938, 0.0258], ["O", 0.4296, 0.6318, 0.0531], ["Zn", 0.1366, 0.2091, 0.9245], ["Hf", 0.2712, 0.6937, 0.9479], ["O", 0.4237, 0.0739, 0.7989], ["O", 0.0651, 0.1181, 0.0563], ["O", 0.0944, 0.2217, 0.7558], ["O", 0.6178, 0.5223, 0.1185], ["Zn", 0.5857, 0.1954, 0.4767], ["O", 0.651, 0.8287, 0.9975], ["Zn", 0.2475, 0.8913, 0.5259], ["O", 0.3531, 0.5641, 0.8463], ["Hf", 0.7057, 0.7931, 0.3368], ["O", 0.1919, 0.4284, 0.459], ["Hf", 0.5231, 0.5011, 0.9491], ["Zn", 0.5034, 0.3559, 0.6814], ["O", 0.9233, 0.1945, 0.2667], ["O", 0.2846, 0.1805, 0.0165], ["O", 0.0816, 0.6708, 0.3191], ["O", 0.7776, 0.7013, 0.742], ["Zn", 0.3361, 0.9322, 0.8259], ["Hf", 0.3183, 0.3123, 0.1475], ["O", 0.5166, 0.9733, 0.131], ["O", 0.0714, 0.9038, 0.1565], ["O", 0.8159, 0.9243, 0.3687], ["O", 0.888, 0.1693, 0.9109], ["O", 0.8236, 0.3595, 0.7759], ["Hf", 0.5404, 0.8781, 0.5484], ["Zn", 0.4053, 0.2198, 0.8934], ["O", 0.1308, 0.9448, 0.4215], ["O", 0.5379, 0.0518, 0.592], ["O", 0.1482, 0.729, 0.8263], ["O", 0.5649, 0.5032, 0.7641], ["O", 0.1721, 0.4317, 0.1744], ["O", 0.4323, 0.2691, 0.5252], ["O", 0.8173, 0.6627, 0.3908], ["Zn", 0.6737, 0.9917, 0.058], ["O", 0.6253, 0.1348, 0.3163], ["O", 0.4092, 0.4205, 0.2722], ["Hf", 0.7575, 0.5253, 0.7979], ["Zn", 0.3972, 0.655, 0.4457], ["Hf", 0.9038, 0.1835, 0.0877], ["O", 0.7596, 0.522, 0.6089], ["O", 0.6798, 0.0751, 0.9172], ["O", 0.564, 0.2545, 0.811], ["O", 0.1528, 0.6207, 0.0488], ["O", 0.7849, 0.1653, 0.4844], ["O", 0.4251, 0.3713, 0.0085], ["Hf", 0.7253, 0.6635, 0.0836], ["Zn", 0.0939, 0.8331, 0.3044], ["Hf", 0.1214, 0.3151, 0.5804], ["Zn", 0.609, 0.5057, 0.5115], ["O", 0.8838, 0.5819, 0.1023], ["O", 0.3844, 0.8054, 0.5104], ["O", 0.4453, 0.8105, 0.8904], ["Zn", 0.999, 0.3698, 0.7893], ["O", 0.4303, 0.5262, 0.5526], ["O", 0.7304, 0.2481, 0.0748], ["O", 0.2093, 0.1575, 0.5654], ["O", 0.8107, 0.0351, 0.1478], ["O", 0.6845, 0.423, 0.9302], ["O", 0.2084, 0.2262, 0.2574], ["O", 0.3435, 0.6585, 0.2857], ["Hf", 0.4784, 0.815, 0.0679], ["Hf", 0.7217, 0.2538, 0.8906], ["Hf", 0.1996, 0.1042, 0.3872], ["Zn", 0.0592, 0.611, 0.7395], ["O", 0.5889, 0.7349, 0.1944], ["O", 0.6915, 0.7925, 0.5218], ["O", 0.9973, 0.6513, 0.5848], ["O", 0.2996, 0.8345, 0.0611], ["O", 0.3416, 0.2923, 0.7379], ["O", 0.9553, 0.3496, 0.5867], ["O", 0.6386, 0.343, 0.5548], ["Hf", 0.6348, 0.7872, 0.8173], ["Hf", 0.4591, 0.0398, 0.2856], ["O", 0.5582, 0.9058, 0.3713], ["O", 0.3664, 0.0634, 0.4414], ["Hf", 0.4907, 0.573, 0.2337], ["Zn", 0.052, 0.8684, 0.8554], ["Zn", 0.2022, 0.5954, 0.2214], ["Zn", 0.911, 0.8932, 0.1064], ["Zn", 0.4413, 0.6101, 0.7015], ["Zn", 0.923, 0.607, 0.269], ["O", 0.9411, 0.5356, 0.8651], ["O", 0.5749, 0.6079, 0.3832]]}, "structure_after_r2scan": {"lattice_angstrom": [[11.128, 0.103, 0.019], [0.103, 11.61, 0.137], [0.019, 0.137, 11.58]], "sites_fractional": [["Zn", 0.0713, 0.5573, 0.4593], ["Hf", 0.3742, 0.1336, 0.6221], ["Hf", 0.8026, 0.08, 0.3354], ["Hf", 0.8008, 0.2813, 0.6079], ["Zn", 0.3681, 0.4, 0.4383], ["O", 0.9731, 0.4647, 0.3509], ["O", 0.1344, 0.3826, 0.9287], ["O", 0.7044, 0.9283, 0.7576], ["Zn", 0.5965, 0.0741, 0.7596], ["Zn", 0.125, 0.0634, 0.7095], ["O", 0.9058, 0.9022, 0.9427], ["O", 0.0737, 0.2374, 0.4296], ["Hf", 0.1958, 0.9919, 0.0827], ["O", 0.9859, 0.9738, 0.7283], ["O", 0.519, 0.7653, 0.6872], ["O", 0.2822, 0.0153, 0.2365], ["O", 0.2757, 0.9697, 0.6657], ["O", 0.8103, 0.7777, 0.1875], ["O", 0.6681, 0.6357, 0.9177], ["Hf", 0.8451, 0.0208, 0.8238], ["O", 0.1299, 0.4609, 0.7007], ["Zn", 0.5999, 0.2369, 0.1689], ["Hf", 0.8259, 0.6814, 0.5689], ["Hf", 0.0464, 0.3303, 0.28], ["O", 0.9661, 0.3448, 0.1107], ["O", 0.7609, 0.1555, 0.7223], ["Zn", 0.2593, 0.4229, 0.8088], ["O", 0.4437, 0.1995, 0.2051], ["O", 0.1896, 0.9721, 0.904], ["Hf", 0.031, 0.489, 0.0267], ["O", 0.4309, 0.6337, 0.0522], ["Zn", 0.1398, 0.2059, 0.9246], ["Hf", 0.2735, 0.6953, 0.9454], ["O", 0.4221, 0.0794, 0.7919], ["O", 0.0686, 0.1166, 0.0571], ["O", 0.0982, 0.2218, 0.7599], ["O", 0.6239, 0.5243, 0.1178], ["Zn", 0.5952, 0.1951, 0.4742], ["O", 0.6525, 0.8287, 0.9973], ["Zn", 0.2379, 0.8929, 0.5275], ["O", 0.3539, 0.5654, 0.8469], ["Hf", 0.7033, 0.7898, 0.3362], ["O", 0.2, 0.4353, 0.468], ["Hf", 0.5242, 0.5044, 0.9499], ["Zn", 0.5028, 0.3641, 0.6804], ["O", 0.9298, 0.1849, 0.2682], ["O", 0.2928, 0.186, 0.0137], ["O", 0.0803, 0.6726, 0.3204], ["O", 0.7786, 0.7019, 0.7415], ["Zn", 0.3396, 0.9351, 0.8226], ["Hf", 0.3166, 0.313, 0.1448], ["O", 0.5097, 0.9708, 0.1313], ["O", 0.0693, 0.9028, 0.1629], ["O", 0.8178, 0.9181, 0.3688], ["O", 0.8878, 0.1694, 0.9149], ["O", 0.8201, 0.3582, 0.7721], ["Hf", 0.5271, 0.876, 0.5432], ["Zn", 0.4078, 0.2158, 0.8913], ["O", 0.1183, 0.9502, 0.4219], ["O", 0.54, 0.0438, 0.5902], ["O", 0.1481, 0.7302, 0.8236], ["O", 0.5672, 0.5069, 0.7657], ["O", 0.1668, 0.435, 0.1743], ["O", 0.4349, 0.2582, 0.5071], ["O", 0.818, 0.6631, 0.3952], ["Zn", 0.6705, 0.9919, 0.0568], ["O", 0.6263, 0.1292, 0.3147], ["O", 0.4116, 0.4181, 0.2688], ["Hf", 0.7591, 0.5258, 0.7962], ["Zn", 0.3921, 0.6494, 0.4415], ["Hf", 0.9037, 0.1815, 0.0906], ["O", 0.762, 0.5291, 0.6091], ["O", 0.6737, 0.0798, 0.9187], ["O", 0.5572, 0.2623, 0.8142], ["O", 0.1541, 0.6184, 0.0447], ["O", 0.7826, 0.1661, 0.4822], ["O", 0.4268, 0.3789, 0.0141], ["Hf", 0.7284, 0.6629, 0.082], ["Zn", 0.0834, 0.834, 0.3142], ["Hf", 0.132, 0.3188, 0.5842], ["Zn", 0.6165, 0.5087, 0.5106], ["O", 0.8897, 0.5814, 0.1044], ["O", 0.3724, 0.7956, 0.5068], ["O", 0.4425, 0.8103, 0.8928], ["Zn", 0.0006, 0.3694, 0.7905], ["O", 0.4352, 0.5251, 0.5546], ["O", 0.7279, 0.2486, 0.0736], ["O", 0.2045, 0.153, 0.5658], ["O", 0.8074, 0.0351, 0.152], ["O", 0.6885, 0.4242, 0.9312], ["O", 0.2042, 0.2275, 0.2547], ["O", 0.342, 0.6561, 0.2814], ["Hf", 0.4779, 0.8144, 0.0702], ["Hf", 0.7186, 0.2567, 0.8918], ["Hf", 0.1917, 0.1058, 0.3872], ["Zn", 0.0636, 0.6122, 0.7385], ["O", 0.5881, 0.7321, 0.1941], ["O", 0.6834, 0.7915, 0.52], ["O", 0.0032, 0.6546, 0.5832], ["O", 0.295, 0.8308, 0.0636], ["O", 0.3377, 0.299, 0.7142], ["O", 0.9596, 0.3473, 0.59], ["O", 0.6394, 0.3465, 0.5599], ["Hf", 0.6344, 0.788, 0.8188], ["Hf", 0.4561, 0.0384, 0.2848], ["O", 0.5515, 0.9015, 0.3671], ["O", 0.3613, 0.0543, 0.4405], ["Hf", 0.4917, 0.5694, 0.2316], ["Zn", 0.0557, 0.87, 0.8549], ["Zn", 0.1974, 0.5993, 0.2164], ["Zn", 0.9074, 0.8915, 0.1093], ["Zn", 0.4437, 0.614, 0.6978], ["Zn", 0.9218, 0.608, 0.2704], ["O", 0.9424, 0.5316, 0.8664], ["O", 0.5753, 0.6052, 0.3794]]}, "run_times": ["r²SCAN and HSE06 on the channel's crystal in our DFT code (8 atoms): 26 s on 16 vCPUs (Intel Xeon).", "melt, quench and vibrations of the glass with PET-MAD, 6 runs (115 atoms): 2,592 to 3,859 s each on 4 vCPUs (AMD EPYC).", "r²SCAN relaxation of the glass in our DFT code, 6 runs (115 atoms): 152 to 586 s each on 16 vCPUs (AMD EPYC, Intel Xeon).", "levels of the glass in our DFT code, once with HSE06 and twice with dielectric-dependent PBE0, 6 runs (115 atoms): 566 to 1,072 s each on 16 vCPUs (AMD EPYC, Intel Xeon).", "melt and quench of the insulator on the channel with PET-MAD, 10 runs (229 atoms): 698 to 1,132 s each on 16 vCPUs (AMD EPYC, Intel Xeon).", "r²SCAN relaxation of the stack in our DFT code, 10 runs (229 atoms): 133 to 486 s each on 16 vCPUs (AMD EPYC, Intel Xeon)."]}